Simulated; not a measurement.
{"formula": "CuAu5", "space_group": "C2/m", "property": "optical response and colour of a metal", "method": {"name": "r²SCAN", "program": "dft", "known_error": "In our tests on 21 metals, its reflectance near 633 nm missed the measured one by 4 percentage points in the median, but by 19 to 28 in copper, TiN and AuAl₂, and in an earlier test by 38 in VN."}, "notes": ["The spectrum is that of independent particles, without local fields or spin–orbit coupling. The free electrons' damping isn't calculated, but taken as 0.1 eV. The transitions between bands are smeared by 0.1 eV, and their lifetimes, which would smooth peaks and dips, are left out.", "A reflectance is a flat surface's at normal incidence, and the colour is that of its mirror reflection in daylight. They and ε are means over polarisations. The film is free-standing and has that mean ε, and the sunlight is AM1.5G. The sphere is far smaller than the wavelength, and a value for a range is a mean over photon energy.", "r²SCAN puts the filled d bands of Au too high, so any transitions from them begin too low, in a true metal by some tenths of an eV.", "The lowest plasmon is taken as the first energy at which ε₁ rises through zero with an ε₂ under 2, or under 5 if that zero is sharp."], "caution": "The crystal's structure or ground state is in some doubt; see the notes after the results.", "structure": {"cell": {"a": 12.22, "b": 2.899, "c": 5.807, "beta": 103.59}, "sites": [["Cu", "2a", 0, 0, 0], ["Au", "2c", 0, 0, 0.5], ["Au", "4i", 0.3371, 0, 0.6769], ["Au", "4i", 0.3404, 0, 0.1595]], "relaxed_in": "r²SCAN", "starting_structure": "a calculated one from the Alexandria database"}, "values": {"unscreened_plasma_energy_of_free_electrons_eV": 8.36, "least_unscreened_plasma_energy_over_polarisations_eV": 8.02, "polarisation_of_plasmon_and_onset": "none, as they are those of the mean ε", "lowest_plasmon_eV": null, "interband_onset_eV": null, "reflectance_percent": {"450 nm": 47, "550 nm": 56, "633 nm": 75, "650 nm": 81}, "permittivity_at_633_nm": {"ε1": -8.5, "ε2": 4.6}, "interband_ε2": {"0.5 eV": 39, "0.75 eV": 9.4, "1 eV": 3.9, "1.25 eV": 2.0, "1.5 eV": 1.2, "2 eV": 4.2, "3 eV": 7.3, "5 eV": 4.7}, "plasmonic_quality_−ε1/ε2_at_633_nm": 1.9, "colour_CIELAB": {"L*": 81, "a*": 7, "b*": 11, "C*": 14}, "sunlight_absorbed_by_an_opaque_piece_percent": 22, "daylight_through_a_10_nm_film_percent": 48, "width_of_hyperbolic_range_eV": 0.0, "absorption_of_a_small_sphere_in_water_um2_per_um3": {"400 to 700 nm": 32, "700 to 1350 nm": 0.95}, "mean_interband_ε2_from_800_to_2500_nm": 7.4}, "ground_state": {"method": "r²SCAN", "program": "dft", "energy_above_hull_meV_per_atom": 19, "magnetic_order": "none"}, "notes_on_the_results": {"notes": ["The free electrons' plasma energy is 8.36 eV (8.7 along b, 8.4 at 3° from c and 8.0 nearly perpendicular to the bc plane). The mean ε₁ first rises through zero at 5.15 eV, but with an ε₂ of 4.6 that is too damped to count as a plasmon. With such a loss a zero counts only if its width is under a fifth of its energy, and this one's width is more than that energy. The mean ε has no plasmon up to 24 eV.", "Up to 8 eV, the mean ε₂ of the transitions between bands has a local peak of 7.8 at 3.4 eV. It is already over 1 at 0.3 eV, the lowest energy that is looked at, so no onset is given.", "At 633 nm, depending on the polarisation, the reflectance runs from 74 to 77%, a contrast of 4 points by the unrounded values.", "The absorption of a small sphere of it in water has no strong, clear peak between 0.5 and 5 eV, but rises to 76 μm² per μm³ by 5 eV. The sphere's plasmon needs ε₁ near −3.5 and a small ε₂.", "From 5.10 eV to 5.20 eV, ε₁ is negative for one polarisation and positive for another. But to count as hyperbolic it has to be larger in size than ε₂ in both, and no such range is 0.05 eV wide. Within that stretch it comes nearest at 5.15 eV, where ε is −0.08 + 4.6i at 5° from c and 0.08 + 4.7i along b.", "The remaining notes are on the crystal's structure and ground state.", "The crystal's relaxation began in space group Cm with 6 atoms in the primitive cell, and ended within 0.03 Å of the higher symmetry of space group C2/m.", "Another structure of this formula, one from Alexandria in space group P4/mmm, lies 18 meV per atom below the crystal."]}, "run_times": {"this_property": ["r²SCAN single point with independent-particle optics (6 atoms, 648 k-points, 324-point k-mesh for the optics, 91 bands, k·p interpolation between the k-points): 2.8 min on 4 vCPUs (Intel Xeon)."]}}